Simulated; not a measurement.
{"formula": "NbMn2Co3", "space_group": "Cmmm", "property": "electric field gradients and quadrupole couplings", "method": {"name": "r²SCAN", "program": "dft", "known_error": "In our tests on 74 crystals, none a known magnet or with a U, 83 quadrupole couplings lay typically 10% from the measured ones, but small ones can be far off, and in four salts with nearly degenerate d orbitals Fe's Mössbauer splittings were mostly 1.6 to 3 times too large."}, "notes": ["The gradients are for atoms at rest. Vzz is the tensor's principal value of largest size. A coupling is the size of eQVzz/h, for the isotope's tabulated quadrupole moment Q (Stone, IAEA, INDC(NDS)-0833, 2021). A site's number counts its element's sites in the structure's order.", "The gradients are those of the magnetic state, whose order, uneven filling of the orbitals or slight distortion can give a site a gradient or an asymmetry that the structure's symmetry forbids. Where it makes a site's atoms differ, the largest is given. An NQR line leaves out the hyperfine field of that order, which would split it.", "The remaining notes are on the crystal's structure and ground state.", "r²SCAN puts the magnetic metals Cr, Fe and Co too low in energy beside many of their compounds, so one that has been made can seem unstable, most of all where that element is among its competing phases.", "r²SCAN can give a metal moments that are too large, or that the real one lacks, and can choose the wrong order.", "r²SCAN's large moments on Mn made several metals' volumes over 5% too large in our tests."], "caution": "Some of these results are doubtful; see the notes after them.", "values": {"sites": {"Nb": {"Vzz_1e21_V_per_m2": -1.06, "asymmetry": 0.37, "Vzz_axis": "along a", "isotope": "93Nb", "quadrupole_coupling_size_MHz": 8.24, "highest_NQR_line_MHz": 1.36}, "Mn1": {"Vzz_1e21_V_per_m2": 0.64, "asymmetry": 0.73, "isotope": "55Mn", "quadrupole_coupling_size_MHz": 5.1, "highest_NQR_line_MHz": 1.41}, "Mn2": {"Vzz_1e21_V_per_m2": -0.33, "asymmetry": 0.24, "isotope": "55Mn", "quadrupole_coupling_size_MHz": 2.66, "highest_NQR_line_MHz": 0.789}, "Mn3": {"Vzz_1e21_V_per_m2": 0.85, "asymmetry": 0.26, "isotope": "55Mn", "quadrupole_coupling_size_MHz": 6.77, "highest_NQR_line_MHz": 2.0}, "Co1": {"Vzz_1e21_V_per_m2": 2.11, "asymmetry": 0.4, "isotope": "59Co", "quadrupole_coupling_size_MHz": 21.5, "highest_NQR_line_MHz": 4.52}, "Co2": {"Vzz_1e21_V_per_m2": 1.01, "asymmetry": 0.94, "isotope": "59Co", "quadrupole_coupling_size_MHz": 10.2, "highest_NQR_line_MHz": 1.98}}}, "structure": {"cell": {"a": 4.181, "b": 12.527, "c": 5.854}, "sites": [["Nb", "4i", 0, 0.3394, 0], ["Mn", "2a", 0, 0, 0], ["Mn", "2d", 0, 0, 0.5], ["Mn", "4j", 0, 0.3319, 0.5], ["Co", "4l", 0, 0.5, 0.2571], ["Co", "8n", 0, 0.1671, 0.2524]], "relaxed_in": "r²SCAN", "starting_structure": "a calculated one from the Alexandria database"}, "ground_state": {"method": "r²SCAN", "program": "dft", "energy_above_hull_meV_per_atom": 20, "magnetic_order": "ferromagnetic"}, "notes_on_the_results": {"notes": ["By Löwdin's projections, Nb's d orbitals hold 4.49 electrons, and dxy + dx²−y² − (dxz + dyz)/2 − dz² is −0.01, with z along the axis of Vzz. These counts move charge from anions to cations, so they compare only between sites with like neighbours, and to about 0.03 electron. A positive imbalance makes Vzz more positive, but uneven p orbitals, which aren't counted, often outweigh it.", "At Mn1, Mn2, Mn3, Co1 and Co2, a coarser mesh of k-points may change the gradient by up to a quarter, or by 0.04 × 10²¹ V/m² where it is small.", "Where the asymmetry is near 1, Vzz's sign and axis say little."]}, "run_times": {"this_property": ["r²SCAN single point with electric field gradients, 2 runs (12 atoms, spin-polarised): 43 s (1,200 k-points) and 63 s (560 k-points) on 16 vCPUs.", "r²SCAN single point (12 atoms, 560 k-points, spin-polarised): 32 s on 16 vCPUs (AMD EPYC).", "Together these used 37 vCPU-minutes."]}}